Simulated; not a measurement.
{"formula": "KSbS2", "space_group": "C2/c", "property": "electric field gradients and quadrupole couplings", "method": {"name": "r²SCAN+rVV10", "program": "dft", "known_error": "In our tests on 74 crystals, 83 quadrupole couplings of various elements lay typically 10% from the measured ones, and within 25% four times in five, though small ones can be far off."}, "notes": ["The gradients are for atoms at rest. Vzz is the tensor's principal value of largest size. A coupling is the size of eQVzz/h, for the isotope's tabulated quadrupole moment Q (Stone, IAEA, INDC(NDS)-0833, 2021).", "Spin–orbit coupling is left out, which can move the gradients at and beside Sb. In our tests it moved some heavy elements' by next to nothing, and Bi's in Bi₂Se₃ by over half.", "The remaining notes are on the crystal's structure and ground state.", "The gap in r²SCAN+rVV10 is typically 20 to 30% too narrow, by our tests."], "caution": "Some of these results are doubtful; see the notes after them.", "structure": {"cell": {"a": 8.845, "b": 8.908, "c": 6.871, "beta": 122.15}, "sites": [["K", "4e", 0, 0.14, 0.25], ["Sb", "4e", 0, 0.5962, 0.25], ["S", "8f", 0.2037, 0.425, 0.2235]], "relaxed_in": "r²SCAN+rVV10", "starting_structure": "a calculated one from the Materials Project"}, "values": {"sites": {"K": {"Vzz_1e21_V_per_m2": 1.35, "asymmetry": 0.59, "isotope": "39K", "quadrupole_coupling_size_MHz": 1.96, "highest_NQR_line_MHz": 1.04}, "Sb": {"Vzz_1e21_V_per_m2": -25.6, "asymmetry": 0.73, "Vzz_axis": "along b", "isotope": "121Sb", "quadrupole_coupling_size_MHz": 336, "highest_NQR_line_MHz": 92.9}, "S": {"Vzz_1e21_V_per_m2": 12.2, "asymmetry": 0.83, "isotope": "33S", "quadrupole_coupling_size_MHz": 20.4, "highest_NQR_line_MHz": 11.3}}}, "ground_state": {"method": "r²SCAN+rVV10", "program": "dft", "energy_above_hull_meV_per_atom": 0, "magnetic_order": "none"}, "notes_on_the_results": {"notes": ["By Löwdin's projections, Sb's p orbital along the axis of Vzz holds 1.00 electrons, and the two across it 0.74 each on average. These counts move charge from anions to cations, so they compare only between sites with like neighbours, and to about 0.03 electron. In our tests such counts followed large changes of a gradient, but not always those of about 10%.", "Where the asymmetry is near 1, Vzz's sign and axis say little."]}, "run_times": {"this_property": ["r²SCAN+rVV10 single point with electric field gradients (8 atoms, 175 k-points): 14 s on 4 vCPUs (AMD EPYC).", "r²SCAN+rVV10 single point (8 atoms, 175 k-points): 23 s on 4 vCPUs (AMD EPYC).", "Together these used 2.5 vCPU-minutes."]}}